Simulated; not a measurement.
{"material": "amorphous SiO₂/largely crystalline HfO₂ with an oxide layer of 75% Dy and 25% Cs", "family": "dipole layers between amorphous silica and largely crystalline hafnia", "design": {"dopant": "Dy", "codopant": "Cs", "share": 25}, "added_cations_1e14_per_cm2": {"Cs": 1.81, "Dy": 5.44}, "method": "Learned potentials made this structure. NEP89 quenched the two films, and PET-MAD relaxed them, and then, with every mass set to 25 u, melted the middle of the stack at 5000 K, held it at 3200 K for 4.5 ps, cooled it to 1400 K in 9 ps and then to 100 K, and relaxed it. r²SCAN in our DFT code at 500 eV (PAW, Γ point, dipole correction) then relaxed it for up to 12 steps, towards 0.12 eV/Å. Atoms tagged 0 stayed where the potentials put them, and those tagged 2 moved as one body. The undoped stacks' and crystalline oxides' values were calculated beforehand in our DFT code, with the same PAW files. A threshold shift is the vacuum step of a blank, which is the same stack with a layer of HfO₂, less this stack's. The learned potential is poor for open 4f shells, so it melted Y in place of Dy, and only the DFT relaxation tells the two apart. There Dy is trivalent, with its 4f electrons held in the core, so their levels are left out of the gap.", "check_against_measurements": "This method missed its check: for six elements, differences between mean shifts were 0.32 V off, where 0.25 was allowed and predicting no change gives 0.44. That supports a large change's direction, and not its size. The other quantities are unchecked. No measured shift was compared for Cs. Measured with Dy alone, in other stacks: about −0.25 V from a 1 nm cap, of which an unknown share reached the interface (Van Elshocht et al., Journal of Vacuum Science and Technology B 27, 209, 2009).", "limits": "There is no silicon channel, gate metal or fixed charge, and the layer was put at the interface by hand. The potentials have no explicit long-range electrostatics. PET-MAD's energies favour large dipoles more than r²SCAN's do, so it probably exaggerates differences between layers. The slab's free faces can set its gap. The melt's height is fixed by an assumed volume for each oxide, which the added thickness mostly repeats.", "note": "This is one small glass. Its step scatters from glass to glass by 0.6 to 1.2 V, depending on the layer, so only the mean of many is a prediction. A state's shares are as our DFT code divides it among the atoms, and another division would give other shares.", "caution": "Some of these results are doubtful; see the notes after them.", "zero_of_the_shifts": "The blank only adds HfO₂ to HfO₂, which should shift nothing, yet its vacuum step lies 0.26 ± 0.05 V from that of the stack with no layer, for an unknown cause. So the zero of these shifts is unsure by about that much, and those from the blank were mostly more negative than the measured ones.", "threshold_shift_of_all_cells_V": {"mean": -0.76, "standard_error": 0.079, "cells": 125, "mean_from_the_stack_with_no_layer": -0.489}, "r2SCAN": {"vacuum_step_hafnia_less_silica_eV": 0.123, "slab_gap_eV": 3.72, "highest_filled_state_shares": {"O": 0.95, "Si": 0.0, "Hf": 0.04, "Dy": 0.01, "Cs": 0.01}, "lowest_empty_state_shares": {"O": 0.66, "Si": 0.14, "Hf": 0.02, "Dy": 0.12, "Cs": 0.07}, "threshold_shift_V": -1.493, "largest_force_left_eV_per_angstrom": 0.083, "dopants": {"Cs": {"effective_coordination_number": 5.75, "oxygen_bond_angstrom": 3.145, "share_of_its_oxygens_on_Si": 0.67, "share_of_its_oxygens_on_Hf": 0.33}, "Dy": {"effective_coordination_number": 5.4, "oxygen_bond_angstrom": 2.244, "share_of_its_oxygens_on_Si": 0.36, "share_of_its_oxygens_on_Hf": 0.64}}, "Si_O_Si_bridges": 44, "oxygens_on_one_Si": 8, "O_O_bonds": 0}, "structure_from_the_learned_potentials": {"cell_angstrom": [10.5, 10.5, 30.0], "elements": "O O Si O O O O Si Si O O Si O O O Si O O Si Si Si O O Si O O O Si O O Si Si O O O O O Si Si O O O Si Si O O Si O O Si O O O O O O O O O Si O Si Si O O O O Si Si O O Si Hf O O O Hf Hf O O O Hf O Hf O Hf Hf O O Hf Hf O O O O Hf O O O O Hf Hf O Hf Hf O O O O O O O O O Hf Hf Hf Hf O O O O O Hf O O Hf O O O O Hf O O O Hf Hf O O O Hf O O O Dy O Cs Dy O O Dy O Dy Cs O O O O Dy Dy O O", "tags": "100010111010110001101101111100110011101101010001000101011110010100001000112212121111212222222122211212122112112211121222122111111112122211221221111111111111111111", "positions_angstrom": [[9.182, 5.344, 12.748], [0.514, 7.755, 8.282], [7.578, 5.099, 6.32], [5.448, 2.96, 7.674], [9.821, 1.974, 11.46], [6.96, 9.418, 6.103], [1.342, 9.473, 13.154], [7.96, 5.632, 13.867], [2.543, 0.602, 9.625], [1.35, 4.02, 5.736], [7.984, 10.37, 10.855], [0.034, 3.964, 6.72], [1.21, 1.496, 9.7], [3.966, 9.695, 13.03], [3.249, 5.728, 5.966], [6.077, 6.374, 8.574], [7.47, 6.648, 5.746], [10.02, 6.094, 10.2], [10.264, 0.944, 10.318], [3.808, 7.034, 6.73], [5.399, 2.839, 11.213], [5.984, 4.107, 12.017], [5.039, 7.69, 5.901], [7.253, 2.832, 15.55], [1.327, 5.804, 12.108], [0.078, 9.977, 11.007], [6.635, 2.005, 10.579], [5.692, 5.686, 11.694], [6.71, 7.757, 8.007], [0.316, 5.029, 7.912], [6.733, 0.385, 10.054], [2.618, 9.418, 12.163], [4.504, 6.445, 8.104], [2.979, 3.756, 7.807], [5.647, 2.787, 15.547], [2.749, 0.188, 11.177], [8.278, 3.842, 19.058], [4.164, 3.02, 8.631], [10.224, 6.213, 11.821], [8.247, 1.778, 14.759], [4.05, 3.232, 5.483], [2.065, 6.11, 9.663], [5.555, 2.891, 6.068], [10.332, 9.298, 12.472], [9.461, 0.794, 8.914], [3.743, 1.508, 9.04], [9.966, 0.881, 7.384], [5.408, 10.209, 10.788], [0.534, 10.145, 7.072], [2.902, 4.169, 6.216], [2.411, 9.718, 8.811], [6.161, 6.189, 10.209], [6.595, 4.036, 5.556], [4.684, 1.784, 12.246], [0.008, 2.388, 7.108], [6.342, 10.474, 13.329], [6.648, 6.29, 12.937], [4.043, 5.912, 11.736], [2.629, 8.026, 11.37], [0.559, 6.25, 8.922], [9.084, 4.483, 6.154], [5.096, 0.152, 12.331], [1.488, 8.949, 7.726], [4.476, 3.614, 10.107], [8.576, 0.774, 6.574], [6.12, 1.372, 5.893], [6.996, 5.216, 7.855], [7.029, 0.372, 6.829], [2.572, 6.426, 11.185], [2.605, 8.134, 6.84], [6.599, 0.377, 8.453], [6.583, 7.89, 6.382], [1.818, 2.236, 18.914], [2.996, 9.143, 20.883], [6.52, 5.648, 24.509], [1.601, 0.4, 22.703], [4.508, 3.773, 20.459], [2.712, 9.147, 22.985], [3.025, 2.1, 20.765], [9.378, 3.898, 22.504], [5.173, 8.201, 15.627], [1.807, 5.651, 19.015], [5.579, 2.051, 20.672], [9.737, 3.953, 20.381], [4.078, 2.15, 24.473], [1.491, 9.263, 18.706], [0.126, 0.396, 24.09], [4.131, 0.401, 22.509], [9.326, 2.15, 24.464], [2.715, 2.15, 22.994], [7.962, 5.647, 22.981], [9.325, 5.652, 24.46], [6.521, 9.143, 24.509], [0.305, 2.204, 20.603], [1.269, 2.148, 24.517], [5.376, 0.394, 24.094], [4.128, 3.897, 22.51], [7.748, 2.347, 17.061], [0.46, 9.296, 16.92], [6.847, 3.895, 22.702], [4.268, 7.498, 20.41], [5.375, 7.395, 24.087], [0.298, 5.704, 20.57], [5.376, 3.896, 24.095], [7.964, 2.147, 22.987], [8.262, 5.775, 20.833], [5.381, 5.638, 20.45], [1.598, 3.898, 22.703], [0.232, 9.186, 20.261], [5.78, 0.342, 18.787], [9.376, 7.396, 22.498], [6.848, 0.396, 22.699], [2.873, 5.904, 20.76], [8.313, 7.516, 18.675], [4.467, 7.094, 17.089], [0.123, 3.898, 24.092], [6.936, 9.203, 19.261], [2.712, 5.649, 22.987], [1.268, 5.65, 24.511], [9.38, 0.401, 22.502], [3.145, 3.977, 19.029], [4.126, 7.395, 22.503], [6.521, 2.144, 24.513], [4.301, 0.354, 20.369], [8.239, 2.014, 20.836], [0.616, 3.995, 18.747], [7.039, 2.11, 19.132], [8.327, 0.326, 18.82], [5.544, 9.157, 20.718], [5.664, 3.558, 18.682], [2.474, 2.436, 17.044], [0.123, 7.397, 24.084], [0.349, 0.754, 18.549], [1.595, 7.398, 22.692], [4.078, 9.146, 24.459], [7.962, 9.146, 22.979], [9.602, 7.335, 20.35], [8.135, 9.318, 16.353], [6.846, 7.397, 22.692], [1.27, 9.144, 24.509], [9.703, 0.521, 20.384], [9.327, 9.148, 24.455], [4.076, 5.65, 24.465], [5.642, 7.659, 18.697], [8.2, 1.176, 12.657], [7.684, 4.309, 14.764], [3.825, 0.268, 15.912], [4.199, 3.828, 16.983], [2.928, 5.737, 17.05], [5.688, 5.604, 16.999], [6.905, 5.568, 18.926], [3.056, 7.764, 18.655], [6.998, 8.699, 14.632], [1.711, 2.863, 13.071], [9.233, 9.917, 13.452], [8.233, 9.116, 20.835], [2.896, 0.278, 18.84], [0.444, 7.189, 18.532], [9.278, 0.61, 16.809], [9.549, 7.69, 16.823], [10.023, 7.733, 12.271], [8.361, 6.868, 14.853]]}, "structure_after_r2SCAN": {"cell_angstrom": [10.5, 10.5, 30.0], "elements": "O O Si O O O O Si Si O O Si O O O Si O O Si Si Si O O Si O O O Si O O Si Si O O O O O Si Si O O O Si Si O O Si O O Si O O O O O O O O O Si O Si Si O O O O Si Si O O Si Hf O O O Hf Hf O O O Hf O Hf O Hf Hf O O Hf Hf O O O O Hf O O O O Hf Hf O Hf Hf O O O O O O O O O Hf Hf Hf Hf O O O O O Hf O O Hf O O O O Hf O O O Hf Hf O O O Hf O O O Dy O Cs Dy O O Dy O Dy Cs O O O O Dy Dy O O", "tags": "100010111010110001101101111100110011101101010001000101011110010100001000112212121111212222222122211212122112112211121222122111111112122211221221111111111111111111", "positions_angstrom": [[9.143, 5.559, 12.659], [0.514, 7.755, 8.282], [7.578, 5.099, 6.32], [5.448, 2.96, 7.674], [9.843, 2.166, 11.313], [6.96, 9.418, 6.103], [1.295, 9.526, 13.125], [7.953, 6.005, 13.734], [2.529, 0.623, 9.595], [1.35, 4.02, 5.736], [7.912, 10.39, 10.845], [0.034, 3.964, 6.72], [1.232, 1.563, 9.548], [3.926, 9.855, 12.995], [3.249, 5.728, 5.966], [6.077, 6.374, 8.574], [7.47, 6.648, 5.746], [9.998, 6.141, 10.159], [10.321, 1.09, 10.249], [3.808, 7.034, 6.73], [5.368, 2.96, 11.197], [5.987, 4.219, 11.989], [5.039, 7.69, 5.901], [7.189, 3.291, 15.23], [1.286, 5.99, 12.108], [0.083, 10.149, 10.974], [6.59, 2.064, 10.585], [5.663, 5.792, 11.672], [6.71, 7.757, 8.007], [0.316, 5.029, 7.912], [6.675, 0.422, 10.052], [2.587, 9.509, 12.156], [4.504, 6.445, 8.104], [2.979, 3.756, 7.807], [5.593, 3.31, 15.114], [2.671, 0.271, 11.155], [8.24, 4.498, 18.532], [4.164, 3.02, 8.631], [10.204, 6.39, 11.756], [8.218, 2.256, 14.436], [4.05, 3.232, 5.483], [2.059, 6.149, 9.664], [5.555, 2.891, 6.068], [10.298, 9.466, 12.416], [9.461, 0.794, 8.914], [3.743, 1.508, 9.04], [9.966, 0.881, 7.384], [5.307, 10.317, 10.741], [0.534, 10.145, 7.072], [2.902, 4.169, 6.216], [2.411, 9.718, 8.811], [6.156, 6.239, 10.187], [6.595, 4.036, 5.556], [4.528, 1.95, 12.155], [0.008, 2.388, 7.108], [6.293, 10.815, 13.182], [6.598, 6.511, 12.832], [4.018, 5.986, 11.711], [2.652, 8.126, 11.34], [0.559, 6.25, 8.922], [9.084, 4.483, 6.154], [4.986, 0.346, 12.258], [1.488, 8.949, 7.726], [4.494, 3.707, 10.046], [8.576, 0.774, 6.574], [6.12, 1.372, 5.893], [6.996, 5.216, 7.855], [7.029, 0.372, 6.829], [2.556, 6.525, 11.177], [2.605, 8.134, 6.84], [6.599, 0.377, 8.453], [6.583, 7.89, 6.382], [1.769, 2.892, 18.428], [2.95, 9.816, 20.37], [6.494, 6.33, 24.017], [1.575, 1.082, 22.211], [4.456, 4.451, 19.973], [2.686, 9.829, 22.493], [2.991, 2.778, 20.262], [9.352, 4.581, 22.012], [5.068, 8.736, 15.17], [1.762, 6.285, 18.56], [5.54, 2.73, 20.229], [9.676, 4.612, 19.888], [4.052, 2.832, 23.981], [1.468, 9.917, 18.278], [0.099, 1.079, 23.598], [4.105, 1.083, 22.017], [9.3, 2.832, 23.972], [2.689, 2.832, 22.502], [7.936, 6.33, 22.489], [9.299, 6.335, 23.968], [6.495, 9.825, 24.018], [0.29, 2.878, 20.104], [1.243, 2.83, 24.025], [5.35, 1.077, 23.602], [4.102, 4.579, 22.018], [7.635, 2.792, 16.708], [0.386, 9.93, 16.488], [6.821, 4.578, 22.21], [4.249, 8.166, 19.924], [5.349, 8.077, 23.595], [0.273, 6.344, 20.097], [5.35, 4.578, 23.603], [7.938, 2.829, 22.495], [8.238, 6.418, 20.342], [5.348, 6.31, 19.94], [1.572, 4.58, 22.212], [0.198, 9.86, 19.805], [5.744, 1.003, 18.326], [9.349, 8.079, 22.006], [6.822, 1.079, 22.208], [2.859, 6.54, 20.273], [8.301, 8.129, 18.236], [4.381, 7.691, 16.64], [0.097, 4.58, 23.601], [6.923, 9.838, 18.77], [2.686, 6.332, 22.495], [1.242, 6.333, 24.019], [9.354, 1.084, 22.01], [3.098, 4.624, 18.52], [4.1, 8.078, 22.011], [6.494, 2.826, 24.021], [4.275, 1.024, 19.892], [8.24, 2.723, 20.36], [0.564, 4.652, 18.246], [6.99, 2.762, 18.715], [8.295, 0.957, 18.416], [5.509, 9.816, 20.22], [5.621, 4.209, 18.212], [2.401, 3.079, 16.515], [0.097, 8.079, 23.593], [0.311, 1.403, 18.073], [1.569, 8.08, 22.201], [4.052, 9.828, 23.968], [7.936, 9.829, 22.487], [9.576, 7.985, 19.901], [8.005, 9.824, 16.102], [6.82, 8.079, 22.2], [1.244, 9.827, 24.018], [9.688, 1.195, 19.929], [9.301, 9.831, 23.963], [4.05, 6.333, 23.973], [5.612, 8.31, 18.194], [8.18, 1.408, 12.461], [7.729, 4.773, 14.713], [4.077, 0.894, 15.708], [4.161, 4.466, 16.522], [2.845, 6.349, 16.551], [5.618, 6.221, 16.511], [6.871, 6.223, 18.431], [3.02, 8.406, 18.183], [6.981, 9.071, 14.385], [1.36, 3.209, 13.606], [9.213, 10.166, 13.362], [8.195, 9.751, 20.354], [2.859, 0.953, 18.363], [0.443, 7.866, 18.112], [9.217, 1.12, 16.428], [9.566, 8.258, 16.432], [9.95, 7.922, 12.13], [8.385, 7.303, 14.6]]}, "notes_on_the_results": {"known_limit": "Where our DFT code holds a lanthanide's 4f shell in the core, it uses pslibrary's PAW files with an added f projector. That projector was set by agreement with VASP, so a repeat in VASP isn't wholly independent. "}, "run_times": ["melt and quench of 2 cells with the learned potential PET-MAD, 64 runs (162 atoms): 1,912 to 5,877 s each on 4 vCPUs (AMD EPYC, Intel Xeon).", "r²SCAN relaxation in our DFT code, 126 runs (162 atoms): 134 to 1,678 s each on 16 vCPUs (AMD EPYC, Intel Xeon).", "HSE06 single point in our DFT code, 4 runs (162 atoms): 499 to 772 s each on 16 vCPUs (AMD EPYC)."]}